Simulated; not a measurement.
{"formula": "RuRhZnSi", "space_group": "F-43m", "property": "optical response and colour of a metal", "method": {"name": "r²SCAN", "program": "dft", "known_error": "In our tests on 21 metals, its reflectance near 633 nm missed the measured one by 4 percentage points in the median, but by 19 to 28 in copper, TiN and AuAl₂, and in an earlier test by 38 in VN."}, "notes": ["The spectrum is that of independent particles, without local fields or spin–orbit coupling. The free electrons' damping isn't calculated, but taken as 0.1 eV. The transitions between bands are smeared by 0.1 eV, and their lifetimes, which would smooth peaks and dips, are left out.", "A reflectance is a flat surface's at normal incidence, and the colour is that of its mirror reflection in daylight. They and ε are means over polarisations. The film is free-standing and has that mean ε, and the sunlight is AM1.5G. The sphere is far smaller than the wavelength, and a value for a range is a mean over photon energy. The dip is the lowest clear local minimum from 390 to 750 nm, and its place is only rough.", "The lowest plasmon is taken as the first energy at which ε₁ rises through zero with an ε₂ under 2, or under 5 if that zero is sharp. The strongest peak of energy loss can lie far higher. Over 8 eV ε₁ often grazes zero, so the plasmon can be many eV wide, and another zero could have counted. Its energy hasn't been tested against measurement."], "structure": {"cell": {"a": 5.879}, "sites": [["Ru", "4a", 0, 0, 0], ["Rh", "4b", 0.5, 0.5, 0.5], ["Zn", "4c", 0.25, 0.25, 0.25], ["Si", "4d", 0.75, 0.75, 0.75]], "relaxed_in": "r²SCAN", "starting_structure": "a calculated one from the Alexandria database"}, "values": {"unscreened_plasma_energy_of_free_electrons_eV": 6.33, "lowest_plasmon_eV": 20.16, "interband_onset_eV": null, "reflectance_percent": {"450 nm": 46, "550 nm": 45, "633 nm": 41, "650 nm": 41}, "permittivity_at_633_nm": {"ε1": 4.0, "ε2": 12}, "dip_in_reflectance": {"wavelength_nm": 710, "reflectance_percent": 41}, "interband_ε2": {"0.5 eV": 21, "0.75 eV": 13, "1 eV": 10, "1.25 eV": 9.6, "1.5 eV": 9.0, "2 eV": 12, "3 eV": 13, "5 eV": 7.2}, "colour_CIELAB": {"L*": 72, "a*": -3, "b*": -2, "C*": 4}, "sunlight_absorbed_by_an_opaque_piece_percent": 44, "daylight_through_a_10_nm_film_percent": 30, "absorption_of_a_small_sphere_in_water_um2_per_um3": {"400 to 700 nm": 16, "700 to 1350 nm": 9.7}, "mean_interband_ε2_from_800_to_2500_nm": 12}, "ground_state": {"method": "r²SCAN", "program": "dft", "energy_above_hull_meV_per_atom": 19, "magnetic_order": "none"}, "notes_on_the_results": {"notes": ["The mean ε₁ first rises through zero at 1.61 eV, but with an ε₂ of 11 that is too damped to count as a plasmon. The lowest zero that is sharp, or has little loss, is the plasmon at 20.16 eV.", "Up to 8 eV, the mean ε₂ of the transitions between bands has a local peak of 16 at 2.4 eV. It is already over 1 at 0.3 eV, the lowest energy that is looked at, so no onset is given. A clear window, in which it stays under 1 just above the plasmon, is looked for only where the plasmon lies under 5 eV.", "Between 0.5 and 5 eV, a small sphere of it in water absorbs with its most prominent peak at 3.44 eV, where its cross-section for each volume is 32 μm² per μm³ and ε is 1.1 + 9.2i. By 5 eV that cross-section has risen further, to 56. The sphere's plasmon needs ε₁ near −3.5 and a small ε₂."]}, "run_times": {"this_property": ["r²SCAN single point with independent-particle optics (4 atoms, 11×11×11 k-mesh, 52 bands, k·p interpolation between the k-points): 27 s on 4 vCPUs (AMD EPYC)."]}}